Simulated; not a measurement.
{"formula": "Ag2HgGeSeS3", "space_group": "Cm", "property": "surface energy and band edges", "of": {"face": "(0 1 0)", "termination": "AgS, with HgGeSeS at 1.79 Å beneath it as cut"}, "method": {"name": "r²SCAN on a slab", "program": "dft"}, "notes": ["The cut breaks 4.2 Ag–S (2.52 Å), 4.2 Ag–Se (2.70 Å) and 4.2 Hg–S (2.62 Å) bonds per nm², for the two new faces together.", "The slab is bare and stoichiometric. A learned potential (PET-OMat) chose its cut and starting positions, from which r²SCAN relaxed it, with its middle held.", "The values leave out spin–orbit coupling.", "The remaining notes are on the crystal's structure and ground state.", "r²SCAN puts Cu's and Ag's filled d levels too high, so such a compound's gap is typically 0.6 to 1.1 eV too narrow, and can close."], "caution": "Some of these results are doubtful; see the notes after them.", "structure": {"cell": {"a": 8.126, "b": 7.978, "c": 7.123, "beta": 124.17}, "sites": [["Ag", "4b", 0, 0.2253, 0], ["Hg", "2a", 0.4688, 0, 0.4895], ["Ge", "2a", 0.9711, 0, 0.4808], ["Se", "2a", 0.3238, 0, 0.7404], ["S", "2a", 0.8569, 0, 0.7018], ["S", "4b", 0.369, 0.2762, 0.2513]], "relaxed_in": "r²SCAN", "starting_structure": "a calculated one from the Open Quantum Materials Database", "slab": {"atoms": 40, "thickness_A": 19.9, "surface_cell": {"a": 7.12, "b": 7.19, "gamma": 110.8}}}, "values": {"surface_energy_J_per_m2": null, "ionisation_energy_eV": null, "electron_affinity_eV": null}, "ground_state": {"method": "r²SCAN", "program": "dft", "energy_above_hull_meV_per_atom": 14, "magnetic_order": "none"}, "notes_on_the_results": {"notes": ["More than 3.5 Å below the face, neighbouring atoms move 0.5 Å against each other as the slab relaxes, so it may no longer be a piece of this crystal. So its figures are unreliable, and none is given as a value."], "on_the_method": {"known_error": "None applies, since it gives no value."}}, "run_times": {"this_property": ["The learned potential PET-OMat, first guess at the structure, which DFT may not use (8 atoms): 9 s on 4 vCPUs (AMD EPYC).", "The learned potential PET-OMat, screening and relaxations of candidate slabs, 4 runs (at most 128 atoms): from 43 s (1 face) to 7.8 min (14 faces) on 16 vCPUs, summing to 11 min.", "r²SCAN single point, 19 runs: from 21 s (16 atoms, 84 k-points) to 4.8 min (64 atoms, 40 k-points, cell with vacuum) on 16 vCPUs (AMD EPYC), summing to 35 min.", "r²SCAN single point, 3 runs: from 21 s (8 atoms, 150 k-points) to 68 s (24 atoms, 16 k-points, cell with vacuum) on 4 vCPUs (AMD EPYC), summing to 1.9 min.", "r²SCAN relaxation in a fixed cell, 6 runs (cell with vacuum): from 60 s (24 atoms, 16 k-points, 7 steps) to 4.3 min (64 atoms, 12 k-points, 7 steps) on 16 vCPUs (AMD EPYC), summing to 15 min.", "r²SCAN single point with band energies, 3 runs (cell with vacuum): from 73 s (40 atoms, 16 k-points, bands at 20 k-points) to 3.0 min (64 atoms, 12 k-points, bands at 17 k-points) on 16 vCPUs (AMD EPYC), summing to 6.9 min.", "r²SCAN single point with band energies, 2 runs (8 atoms, bands at 1 k-point): 15 s (75 k-points) and 19 s (100 k-points) on 4 vCPUs (AMD EPYC).", "HSE06 single point with band energies (8 atoms, 75 k-points, bands at 2 k-points): 54 s on 16 vCPUs (AMD EPYC).", "HSE06 single point (48 atoms, 6 k-points, cell with vacuum): 65 min on 16 vCPUs (AMD EPYC).", "Together these used 36 vCPU-hours.", "These runs were for 5 cuts of its faces together."]}}